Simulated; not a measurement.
{"formula": "Eu3Fe5O12", "space_group": "Ia-3d", "property": "the elastic constants, and the bulk, shear and Young's moduli, in HSE06+D3", "method": {"name": "small strains in HSE06, starting from the crystal as relaxed in HSE06+D3", "program": "dft", "run_in": "HSE06+D3", "as_run": ["The DFT code strained the relaxed crystal in HSE06+D3. Its stresses aren't corrected for its coarse k-mesh, since we make no such correction for a magnetic insulator."], "in_general": "The crystal is relaxed in HSE06, with D3 dispersion if its ground state is in HSE06+D3 or has layers, chains or molecules, and strained slightly along each independent direction, in its magnetic order. Each cell's atoms are relaxed on a coarse k-mesh, and r²SCAN's change of stress on a fine one corrects for that, except in magnetic, correlated or nearly gapless insulators. The moduli are Hill's means at 0 K. The DFT code relaxes the crystal and each strained cell's atoms, and gives the stresses. Our own scripts combine them and fit the constants."}, "notes": ["The DFT code strained the relaxed crystal in HSE06+D3. Its stresses aren't corrected for its coarse k-mesh, since we make no such correction for a magnetic insulator."], "structure": {"cell": {"a": 12.402}, "sites": [["Eu", "24c", 0.125, 0, 0.25], ["Fe", "16a", 0, 0, 0], ["Fe", "24d", 0.375, 0, 0.25], ["O", "96h", 0.0282, 0.0552, 0.6499]], "relaxed_in": "HSE06+D3", "starting_structure": "a measured one from the Crystallography Open Database"}, "values": {"bulk_modulus_in_HSE06+D3_in_GPa": 168, "shear_modulus_in_HSE06+D3_in_GPa": 79, "Young's_modulus_in_HSE06+D3_in_GPa": 205}, "notes_on_the_results": {"notes": ["Elastic constants in GPa (atoms relaxed under strains of about 1%): C₁₁ = 279, C₁₂ = 112, C₄₄ = 76.2.", "A polycrystal, by Hill's mean: bulk modulus 168 GPa, shear modulus 79.0 GPa, Young's modulus 205 GPa, Poisson's ratio 0.30."]}, "run_times": {"this_calculation": ["HSE06+D3 relaxation in a fixed cell for the elastic constants, 3 runs (80 atoms, 2×2×2 k-mesh, spin-polarised): from 5.0 min (2 steps) to 8.8 min (4 steps) on 32 vCPUs (Intel Xeon), summing to 19 min."]}}